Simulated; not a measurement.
{"material": "amorphous B₆₀Al₂₇Ge₈P₅ oxide", "family": "silicate glasses and oxynitrides", "design": {"base": "B", "second": "Ge", "second_percent": 8, "third": "P", "third_percent": 5, "fourth": "Al", "fourth_percent": 27, "nitrogen": 0}, "nominal_atomic_percent": {"Al": 10.42, "B": 23.17, "Ge": 3.09, "O": 61.39, "P": 1.93}, "method": "One cell of this glass, which learned potentials quenched from the melt and DFT then relaxed. One cell's values scatter about the glass's. Springs kept the hot anions from pairing. So fast a quench leaves more disorder than a real glass has, and the composition may really crystallise or unmix. VASP then calculated the cells in r²SCAN+rVV10 at one k-point, without spin. A cell counts as relaxed if no force is over 0.15 eV/Å. A learned potential proposes how the ions follow a strain or a field, and directions in which it slides are pinned. That can leave one cell's modulus a fifth too high. The moduli are Voigt's averages, an upper bound. Neighbours are counted within 1.32 times the cation's usual distance to its three nearest anions, and their means are over the cations. The mean bond length averages each kind of bond's median. The formation energy is from the elements' crystals and molecules, whose runs had their own cutoff and k-meshes, with no correction. The electrons' responses are plain r²SCAN's. The spectrum is of independent electrons on a finer mesh, with the empty bands raised by HSE06's shift. Tauc's line is fitted where α is 30,000 to 200,000 per cm, and no gap is given where it ends well below the cells' lowest transitions. The index is at 633 nm, from ε∞ in a finite field, with that spectrum's dispersion.", "check_against_measurements": {"summary": "Against measurements on dense films and bulk glasses of oxides and oxynitrides, this method's mean error, and its root-mean-square error in a change, were: density 1% low and 5% (45 cases); Young's modulus 18% low and 21% (29 cases); index 1% high and 3% (34 cases); dielectric constant κ 3% low and 37% (76 cases); Tauc gap 13% low and 23% (31 cases, and 1 with no value). Over amorphous materials of all sorts, they were 1% high and 2% for 50 bond lengths, and 1% high and 13% for 53 coordination numbers. No formation energy or thermal conductivity was compared.", "properties": {"density": {"bar": "met", "least_change_taken_as_resolved": "12%"}, "Young's modulus": {"bar": "missed, with an error in a change of 21% (23% among films), against a bar of 11% and 64% for predicting no change", "least_change_taken_as_resolved": "26%"}, "refractive index": {"bar": "missed, with an error in a change of 4.1% among films, against a bar of 3.5% and 19% for predicting no change", "least_change_taken_as_resolved": "7%"}, "dielectric constant κ": {"bar": "missed, with an error in a change of 37% (45% among films), against a bar of 15% and 90% for predicting no change", "least_change_taken_as_resolved": "57%"}, "Tauc gap": {"bar": "missed, with an error in a change of 23%, against a bar of 9% and 39% for predicting no change", "least_change_taken_as_resolved": "26%"}, "mean bond length": {"bar": "missed, with an error in a change of 2.7% among films, against a bar of 2% and 22% for predicting no change", "least_change_taken_as_resolved": "4%"}, "mean coordination number": {"bar": "missed, with an error in a change of 13% (15% among films), against a bar of 10% and 69% for predicting no change", "least_change_taken_as_resolved": "17%"}}}, "atoms_in_the_cell": {"Al": 11, "B": 23, "Ge": 3, "O": 62, "P": 2}, "density_g_per_cm3": 2.501, "youngs_modulus_gpa": 63.331, "mean_coordination": 3.667, "mean_bond_length_angstrom": 1.59, "formation_energy_ev_per_atom": -2.609, "static_dielectric_constant": 5.016, "refractive_index": 1.551, "tauc_gap_ev": 6.011, "bulk_modulus_gpa": 35.821, "shear_modulus_gpa": 26.271, "electronic_dielectric_constant": 2.375, "hse06_gap_between_levels_at_gamma_ev": 6.127, "failures": [], "structure_from_the_learned_potential": {"cubic_cell_side_angstrom": 10.649, "positions_angstrom": {"Al": [[4.822, 0.452, 5.633], [9.56, 0.325, 3.65], [4.966, 1.898, 0.926], [2.366, 9.33, 5.62], [8.541, 8.239, 5.437], [7.283, 9.963, 7.678], [4.033, 6.587, 0.096], [3.807, 9.491, 0.11], [5.332, 9.69, 2.892], [1.478, 10.473, 8.533], [4.3, 4.673, 2.954]], "B": [[5.86, 5.646, 8.723], [9.553, 8.223, 2.774], [0.954, 2.048, 4.747], [2.245, 1.338, 6.806], [10.622, 0.895, 1.044], [10.064, 7.998, 0.425], [5.835, 3.295, 9.321], [10.119, 5.774, 3.666], [1.46, 4.305, 3.601], [7.28, 10.602, 4.821], [4.939, 1.532, 7.641], [6.35, 5.533, 1.465], [8.298, 4.848, 2.634], [5.997, 8.107, 9.039], [2.616, 9.59, 2.769], [5.092, 1.957, 3.297], [9.43, 3.868, 9.206], [1.996, 2.111, 0.587], [8.327, 5.118, 0.283], [4.844, 8.473, 6.724], [3.237, 5.046, 9.219], [1.725, 8.054, 1.19], [0.387, 7.409, 6.384]], "Ge": [[5.516, 6.971, 4.652], [6.671, 10.05, 0.285], [1.384, 3.254, 8.851]], "O": [[9.972, 7.252, 5.6], [1.53, 8.878, 2.263], [7.843, 9.906, 5.911], [5.117, 0.187, 10.61], [4.954, 5.381, 4.364], [9.405, 8.599, 1.438], [2.628, 9.997, 4.048], [10.646, 9.554, 8.542], [0.743, 5.448, 3.936], [4.787, 7.221, 6.293], [0.687, 7.552, 0.462], [1.296, 1.125, 1.257], [1.179, 3.016, 10.549], [6.392, 4.398, 8.663], [9.057, 4.882, 3.748], [2.61, 4.469, 2.944], [6.611, 9.209, 1.751], [0.174, 0.951, 4.627], [9.306, 9.117, 3.802], [7.751, 0.821, 0.171], [5.705, 8.871, 7.743], [6.951, 5.118, 2.617], [8.711, 2.721, 9.594], [2.71, 4.224, 8.272], [8.911, 4.617, 1.406], [5.976, 10.212, 4.557], [9.741, 0.638, 1.966], [0.126, 7.188, 7.809], [5.042, 2.461, 8.57], [4.976, 5.707, 1.437], [8.614, 8.469, 7.567], [5.948, 3.056, 10.627], [1.835, 2.191, 5.807], [4.929, 8.101, 10.041], [6.506, 6.822, 8.686], [7.21, 7.297, 4.918], [3.694, 9.864, 1.949], [2.989, 7.837, 0.753], [3.306, 2.162, 0.541], [10.458, 3.804, 8.324], [4.081, 9.476, 6.157], [7.041, 9.138, 9.471], [7.958, 0.827, 4.11], [10.196, 0.85, 10.286], [2.715, 5.42, 10.376], [9.838, 6.927, 2.953], [4.483, 5.725, 9.05], [1.822, 10.566, 6.765], [0.901, 3.068, 3.836], [1.661, 1.636, 8.188], [5.463, 0.926, 2.432], [7.117, 5.766, 0.36], [4.844, 8.088, 3.506], [1.591, 7.872, 6.045], [8.449, 0.534, 8.425], [9.396, 7.856, 9.856], [3.763, 1.316, 6.919], [2.572, 9.958, 9.685], [4.978, 3.096, 2.513], [4.748, 1.838, 4.568], [8.994, 5.022, 9.74], [5.955, 0.732, 7.115]], "P": [[8.777, 1.188, 9.739], [9.862, 8.259, 8.434]]}}, "structure_relaxed_by_dft": {"cubic_cell_side_angstrom": 10.645, "positions_angstrom": {"Al": [[4.819, 0.446, 5.646], [9.566, 0.312, 3.644], [4.979, 1.905, 0.923], [2.364, 9.316, 5.621], [8.53, 8.242, 5.44], [7.289, 9.975, 7.671], [4.02, 6.602, 0.092], [3.819, 9.497, 0.113], [5.323, 9.701, 2.893], [1.466, 10.459, 8.544], [4.254, 4.675, 2.917]], "B": [[5.895, 5.637, 8.758], [9.534, 8.217, 2.766], [0.942, 2.022, 4.772], [2.25, 1.329, 6.825], [0.008, 0.881, 1.043], [10.034, 7.992, 0.407], [5.873, 3.286, 9.341], [10.12, 5.775, 3.666], [1.436, 4.277, 3.598], [7.28, 10.608, 4.811], [4.953, 1.528, 7.66], [6.325, 5.553, 1.466], [8.284, 4.871, 2.626], [6.006, 8.107, 9.033], [2.597, 9.607, 2.762], [5.064, 1.96, 3.298], [9.433, 3.872, 9.198], [2.021, 2.121, 0.576], [8.299, 5.132, 0.263], [4.847, 8.458, 6.72], [3.248, 5.046, 9.221], [1.708, 8.078, 1.164], [0.388, 7.391, 6.377]], "Ge": [[5.504, 6.969, 4.633], [6.687, 10.046, 0.29], [1.391, 3.259, 8.853]], "O": [[9.972, 7.268, 5.581], [1.504, 8.915, 2.231], [7.838, 9.909, 5.904], [5.13, 0.194, 10.611], [4.903, 5.396, 4.321], [9.362, 8.574, 1.425], [2.605, 9.99, 4.05], [0.009, 9.507, 8.542], [0.745, 5.437, 3.956], [4.793, 7.204, 6.288], [0.674, 7.573, 0.433], [1.333, 1.119, 1.243], [1.18, 3.023, 10.553], [6.424, 4.388, 8.677], [9.046, 4.898, 3.741], [2.573, 4.425, 2.909], [6.605, 9.209, 1.763], [0.171, 0.914, 4.652], [9.291, 9.116, 3.794], [7.783, 0.811, 0.179], [5.705, 8.865, 7.739], [6.936, 5.157, 2.622], [8.739, 2.708, 9.595], [2.745, 4.202, 8.274], [8.885, 4.635, 1.395], [5.971, 10.22, 4.552], [9.773, 0.63, 1.969], [0.1, 7.148, 7.803], [5.083, 2.442, 8.595], [4.944, 5.71, 1.435], [8.616, 8.467, 7.543], [5.994, 3.049, 0.004], [1.831, 2.181, 5.826], [4.933, 8.108, 10.04], [6.522, 6.823, 8.684], [7.197, 7.306, 4.898], [3.691, 9.873, 1.95], [2.982, 7.855, 0.745], [3.332, 2.185, 0.502], [10.47, 3.819, 8.321], [4.083, 9.461, 6.145], [7.048, 9.147, 9.461], [7.965, 0.828, 4.094], [10.218, 0.828, 10.274], [2.683, 5.459, 10.348], [9.859, 6.933, 2.958], [4.519, 5.7, 9.103], [1.836, 10.547, 6.782], [0.871, 3.05, 3.868], [1.654, 1.625, 8.206], [5.46, 0.933, 2.432], [7.085, 5.785, 0.353], [4.818, 8.108, 3.512], [1.604, 7.857, 6.071], [8.462, 0.528, 8.428], [9.367, 7.839, 9.834], [3.771, 1.314, 6.943], [2.575, 9.968, 9.695], [4.952, 3.099, 2.512], [4.706, 1.821, 4.571], [8.963, 5.021, 9.72], [5.964, 0.721, 7.117]], "P": [[8.798, 1.181, 9.738], [9.849, 8.232, 8.421]]}}, "run_times": ["melt and quench on the learned potential PET-MAD-S 1.6 (with VASP's single points, to correct its pressure), 6 runs (101 atoms): 3,196 to 5,104 s each on 4 vCPUs (Intel Xeon).", "r²SCAN+rVV10 relaxation in VASP, 6 runs (101 atoms): 561 to 4,243 s each on 16 vCPUs (AMD EPYC, Intel Xeon).", "r²SCAN response to a field in VASP, 4 runs (101 atoms): 1,023 to 1,814 s each on 16 vCPUs (AMD EPYC).", "r²SCAN+rVV10 force constants in VASP, 4 runs (101 atoms): 1,187 to 1,475 s each on 16 vCPUs (AMD EPYC).", "r²SCAN+rVV10 elastic constants in VASP, 5 runs (101 atoms): 1,787 to 2,295 s each on 16 vCPUs (AMD EPYC, Intel Xeon).", "HSE06 levels in VASP, 4 runs (101 atoms): 133 to 203 s each on 16 vCPUs (AMD EPYC).", "r²SCAN optical spectrum in VASP, 4 runs (101 atoms): 441 to 551 s each on 16 vCPUs (AMD EPYC, Intel Xeon).", "r²SCAN response to a field in VASP (again, by damped steps, as the Born charges had missed their sum rule) (101 atoms): 1,843 s on 16 vCPUs (AMD EPYC).", "r²SCAN+rVV10 elastic constants in VASP, with no result: 2,055 s on 16 vCPUs (AMD EPYC)."]}